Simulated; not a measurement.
{"formula": "Ba2HfO4", "space_group": "I4/mmm", "property": "relaxed structure and formation energy", "method": {"name": "r²SCAN", "program": "dft", "known_error": "On oxides and halides in our tests, it missed measured formation enthalpies by 0.07 eV per atom and volumes by 1% on average. Its competing phases and elements may have used one too. Put on one zero, their energies agreed within 0.13 meV per atom in nine of ten, but about one magnetic run in fifty ended in another state."}, "notes": ["A learned potential took the relaxation's first steps, and DFT finished it. No distortion of lower symmetry was looked for, except any that an order of spins or orbitals brings, so the crystal may be unstable against one.", "The values with spin–orbit coupling rest on a further run, with no atom moved. All the others leave it out.", "The hull is built from a list of measured and predicted phases of these elements, in the same method. Most of those were relaxed by a learned potential and then loosely by DFT, which in a few left the potential's cell as it was.", "In our tests the cohesive energies of 22 transition metals missed by 0.4 eV per atom on average, and a compound carries its elements' errors in proportion.", "A label such as O1 counts that element's sites, in the structure's order.", "The formation energy is relative to bcc Ba, hcp Hf and O₂ molecules.", "The relaxed crystal is itself among the listed phases, one from the Materials Project.", "The gap in r²SCAN is typically 20 to 30% too narrow, by our tests."], "structure": {"cell": {"a": 4.166, "c": 13.482}, "sites": [["Ba", "4e", 0, 0, 0.3524], ["Hf", "2a", 0, 0, 0], ["O", "4c", 0, 0.5, 0], ["O", "4e", 0, 0, 0.1561]], "relaxed_in": "r²SCAN", "before_relaxation": {"source": "a calculated one from the Materials Project", "space_group": "I4/mmm", "cell": {"a": 4.161, "c": 13.556}, "sites": [["Ba", "4e", 0, 0, 0.3526], ["Hf", "2a", 0, 0, 0], ["O", "4c", 0, 0.5, 0], ["O", "4e", 0, 0, 0.1546]]}}, "values": {"formation_energy_eV_per_atom": -3.422, "energy_above_hull_meV_per_atom": 0, "cohesive_energy_eV_per_atom": 6.54, "band_gap_eV": 3.84, "gap_is_direct": false, "least_direct_gap_eV": 4.04, "density_g_per_cm3": 7.34, "volume_Å3_per_atom": 16.72, "magnetic_order": "none", "formation_energy_with_spin_orbit_eV_per_atom": -3.421, "band_gap_with_spin_orbit_eV": 3.83, "least_direct_gap_with_spin_orbit_eV": 3.98, "dimensions_of_bonding": 3, "is_polar": false, "nearest_neighbours_Å": {"Hf–O": 2.08, "Ba–O": 2.65}, "neighbours": {"Ba": "9 O (1 at 2.65, 4 at 2.88 and 4 at 2.95 Å)", "Hf": "6 O (4 at 2.08 and 2 at 2.10 Å) [HfO₆ octahedron]", "O1": "2 Hf at 2.08 Å (180° apart) and 4 Ba at 2.88 Å", "O2": "1 Hf at 2.10 Å and 5 Ba (1 at 2.65 and 4 at 2.95 Å)"}, "shortest_distances_of_other_pairs_Å": {"Ba–Hf": 3.56, "Ba–Ba": 3.98}, "lowest_mixture_of_other_formulas": [{"formula": "Ba3Hf2O7", "space_group": "I4/mmm", "share_of_atoms": 0.857, "formation_energy_eV_per_atom": -3.521, "structure_is_from": "the Materials Project"}, {"formula": "BaO", "space_group": "Fm-3m", "share_of_atoms": 0.143, "formation_energy_eV_per_atom": -2.759, "structure_is_from": "the Materials Project"}], "energy_above_that_mixture_meV_per_atom": -10}, "notes_on_the_results": {"notes": ["Through its 9 O, Ba shares faces with 5 Ba and 4 Hf, edges with 4 Ba, and corners with 8 Ba and 1 Hf. Through its 6 O, Hf shares faces with 8 Ba, and corners with 2 Ba and 4 Hf (Hf–O–Hf 180°).", "Learned potentials relaxed some other structures of this formula and put them higher, and DFT didn't calculate them. The nearest are in space groups Pbam and P2_1/c, and are estimated to lie about 145 and 165 meV per atom higher.", "No moments survive from a start with parallel spins.", "The band gap is indirect, from a point near k = (0.27, 0, 0) to the zone-boundary point k = (0, 0, 1). The least direct gap lies at the zone-boundary point k = (0, 0, 1). Here k is in the reciprocal axes of the conventional cell."]}, "run_times": {"relaxation_and_ground_state": ["r²SCAN single point, 3 runs (7 atoms): from 4 s (72 k-points, spin-polarised) to 7 s (400 k-points) on 4 vCPUs, summing to 15 s.", "r²SCAN relaxation (7 atoms, 72 k-points, 5 steps): 6 s on 4 vCPUs (Intel Xeon Platinum 8488C).", "r²SCAN single point with band energies, 2 runs (7 atoms, 72 k-points): 4 s (bands at 10 k-points) and 13 s (bands at 61 k-points) on 4 vCPUs (AMD EPYC 9R45).", "r²SCAN+SOC single point with band energies (7 atoms, 75 k-points, bands at 9 k-points): 3 s on one H100 GPU.", "Together these used 2.5 vCPU-minutes and 3 s of an H100."]}}